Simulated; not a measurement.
{"formula": "C15H17FeI2N2O3", "space_group": "P-1", "property": "electric field gradients and quadrupole couplings", "method": {"name": "r²SCAN+rVV10", "program": "dft", "known_error": "In our tests on 74 crystals, none a known magnet or with a U, 83 quadrupole couplings lay typically 10% from the measured ones, but small ones can be far off, and in four salts with nearly degenerate d orbitals Fe's Mössbauer splittings were mostly 1.6 to 3 times too large."}, "notes": ["The gradients are for atoms at rest. Vzz is the tensor's principal value of largest size. A coupling is the size of eQVzz/h, for the isotope's tabulated quadrupole moment Q (Stone, IAEA, INDC(NDS)-0833, 2021). A site's number counts its element's sites in the structure's order.", "Spin–orbit coupling is left out, which can move the gradients at and beside I. In our tests it moved some heavy elements' by next to nothing, and Bi's in Bi₂Se₃ by over half.", "The gradients are those of the magnetic state, whose order, uneven filling of the orbitals or slight distortion can give a site a gradient or an asymmetry that the structure's symmetry forbids. Where it makes a site's atoms differ, the largest is given. An NQR line leaves out the hyperfine field of that order, which would split it.", "Our tests had no ²H, and no ¹⁴N in a molecule. Where water or a CH₃, NH₃ or NH₄ group turns, a measured coupling is an average, and can be far smaller.", "The remaining notes are on the crystal's structure and ground state.", "Without a U, the gap in r²SCAN+rVV10 of a compound with moments on an open d shell can be several times too narrow.", "r²SCAN+rVV10 can choose the wrong magnetic order, or give one to a crystal that really has none."], "caution": "Some of these results are doubtful; see the notes after them.", "values": {"sites": {"N1": {"Vzz_1e21_V_per_m2": -8.58, "asymmetry": 0.4, "isotope": "14N", "quadrupole_coupling_size_MHz": 4.24, "highest_NQR_line_MHz": 3.6}, "N2": {"Vzz_1e21_V_per_m2": -6.88, "asymmetry": 0.07, "isotope": "14N", "quadrupole_coupling_size_MHz": 3.4, "highest_NQR_line_MHz": 2.61}, "H1": {"Vzz_1e21_V_per_m2": 2.6, "asymmetry": 0.04, "isotope": "2H", "quadrupole_coupling_size_MHz": 0.18, "highest_NQR_line_MHz": 0.137}, "H2": {"Vzz_1e21_V_per_m2": 2.78, "asymmetry": 0.06, "isotope": "2H", "quadrupole_coupling_size_MHz": 0.192, "highest_NQR_line_MHz": 0.147}, "H3": {"Vzz_1e21_V_per_m2": 2.8, "asymmetry": 0.09, "isotope": "2H", "quadrupole_coupling_size_MHz": 0.194, "highest_NQR_line_MHz": 0.149}, "H4": {"Vzz_1e21_V_per_m2": 2.93, "asymmetry": 0.16, "isotope": "2H", "quadrupole_coupling_size_MHz": 0.202, "highest_NQR_line_MHz": 0.16}, "H5": {"Vzz_1e21_V_per_m2": 2.87, "asymmetry": 0.06, "isotope": "2H", "quadrupole_coupling_size_MHz": 0.198, "highest_NQR_line_MHz": 0.152}, "H6": {"Vzz_1e21_V_per_m2": 2.69, "asymmetry": 0.05, "isotope": "2H", "quadrupole_coupling_size_MHz": 0.186, "highest_NQR_line_MHz": 0.142}, "H7": {"Vzz_1e21_V_per_m2": 2.66, "asymmetry": 0.06, "isotope": "2H", "quadrupole_coupling_size_MHz": 0.184, "highest_NQR_line_MHz": 0.141}, "H8": {"Vzz_1e21_V_per_m2": 2.6, "asymmetry": 0.07, "isotope": "2H", "quadrupole_coupling_size_MHz": 0.18, "highest_NQR_line_MHz": 0.138}, "H9": {"Vzz_1e21_V_per_m2": 2.68, "asymmetry": 0.06, "isotope": "2H", "quadrupole_coupling_size_MHz": 0.185, "highest_NQR_line_MHz": 0.142}, "H10": {"Vzz_1e21_V_per_m2": 2.77, "asymmetry": 0.03, "isotope": "2H", "quadrupole_coupling_size_MHz": 0.191, "highest_NQR_line_MHz": 0.145}, "H11": {"Vzz_1e21_V_per_m2": 2.68, "asymmetry": 0.08, "isotope": "2H", "quadrupole_coupling_size_MHz": 0.185, "highest_NQR_line_MHz": 0.143}, "H12": {"Vzz_1e21_V_per_m2": 2.65, "asymmetry": 0.09, "isotope": "2H", "quadrupole_coupling_size_MHz": 0.183, "highest_NQR_line_MHz": 0.141}, "H13": {"Vzz_1e21_V_per_m2": 2.66, "asymmetry": 0.09, "isotope": "2H", "quadrupole_coupling_size_MHz": 0.184, "highest_NQR_line_MHz": 0.142}, "H14": {"Vzz_1e21_V_per_m2": 2.72, "asymmetry": 0.06, "isotope": "2H", "quadrupole_coupling_size_MHz": 0.188, "highest_NQR_line_MHz": 0.144}, "H15": {"Vzz_1e21_V_per_m2": 2.83, "asymmetry": 0.06, "isotope": "2H", "quadrupole_coupling_size_MHz": 0.196, "highest_NQR_line_MHz": 0.15}, "H16": {"Vzz_1e21_V_per_m2": 2.85, "asymmetry": 0.08, "isotope": "2H", "quadrupole_coupling_size_MHz": 0.197, "highest_NQR_line_MHz": 0.152}, "H17": {"Vzz_1e21_V_per_m2": 2.63, "asymmetry": 0.09, "isotope": "2H", "quadrupole_coupling_size_MHz": 0.182, "highest_NQR_line_MHz": 0.14}, "Fe": {"Vzz_1e21_V_per_m2": 3.06, "asymmetry": 0.77}, "C1": {"Vzz_1e21_V_per_m2": 3.19, "asymmetry": 0.83}, "C2": {"Vzz_1e21_V_per_m2": 2.37, "asymmetry": 0.43}, "C3": {"Vzz_1e21_V_per_m2": 2.92, "asymmetry": 0.04}, "C4": {"Vzz_1e21_V_per_m2": 2.57, "asymmetry": 0.1}, "C5": {"Vzz_1e21_V_per_m2": 1.61, "asymmetry": 0.59}, "C6": {"Vzz_1e21_V_per_m2": 2.92, "asymmetry": 0.74}, "C7": {"Vzz_1e21_V_per_m2": 2.17, "asymmetry": 0.52}, "C8": {"Vzz_1e21_V_per_m2": 2.7, "asymmetry": 0.96}, "C9": {"Vzz_1e21_V_per_m2": 3.99, "asymmetry": 0.01}, "C10": {"Vzz_1e21_V_per_m2": -2.36, "asymmetry": 0.69}, "C11": {"Vzz_1e21_V_per_m2": 3.71, "asymmetry": 0.09}, "C12": {"Vzz_1e21_V_per_m2": 2.71, "asymmetry": 0.09}, "C13": {"Vzz_1e21_V_per_m2": 2.93, "asymmetry": 0.05}, "C14": {"Vzz_1e21_V_per_m2": 2.26, "asymmetry": 0.2}, "C15": {"Vzz_1e21_V_per_m2": 2.84, "asymmetry": 0.88}, "O1": {"Vzz_1e21_V_per_m2": 15.0, "asymmetry": 0.16, "isotope": "17O", "quadrupole_coupling_size_MHz": 9.31, "highest_NQR_line_MHz": 2.78}, "O2": {"Vzz_1e21_V_per_m2": 14.6, "asymmetry": 0.47, "isotope": "17O", "quadrupole_coupling_size_MHz": 9.01, "highest_NQR_line_MHz": 2.6}, "O3": {"Vzz_1e21_V_per_m2": 13.2, "asymmetry": 0.76, "isotope": "17O", "quadrupole_coupling_size_MHz": 8.15, "highest_NQR_line_MHz": 2.24}, "I1": {"Vzz_1e21_V_per_m2": 106, "asymmetry": 0.01, "Vzz_axis": "towards a neighbouring C", "isotope": "127I", "quadrupole_coupling_size_MHz": 1766, "highest_NQR_line_MHz": 530}, "I2": {"Vzz_1e21_V_per_m2": 106, "asymmetry": 0.1, "Vzz_axis": "towards a neighbouring C", "isotope": "127I", "quadrupole_coupling_size_MHz": 1756, "highest_NQR_line_MHz": 526}}}, "structure": {"cell": {"a": 8.109, "b": 8.717, "c": 13.773, "alpha": 87.36, "beta": 85.82, "gamma": 63.4}, "sites": [["N", "2i", 0.0447, 0.2262, 0.4169], ["N", "2i", 0.0672, 0.431, 0.2671], ["H", "2i", 0.0121, 0.9883, 0.5954], ["H", "2i", 0.0601, 0.3326, 0.7997], ["H", "2i", 0.0668, 0.0482, 0.7469], ["H", "2i", 0.0784, 0.2111, 0.4883], ["H", "2i", 0.1256, 0.5698, 0.0421], ["H", "2i", 0.1901, 0.8022, 0.54], ["H", "2i", 0.1994, 0.6685, 0.3794], ["H", "2i", 0.2575, 0.0243, 0.3338], ["H", "2i", 0.3227, 0.1632, 0.3925], ["H", "2i", 0.364, 0.2631, 0.0303], ["H", "2i", 0.3574, 0.4551, 0.3487], ["H", "2i", 0.3603, 0.0035, 0.5828], ["H", "2i", 0.3784, 0.087, 0.6943], ["H", "2i", 0.3747, 0.5399, 0.4597], ["H", "2i", 0.4022, 0.0679, 0.1735], ["H", "2i", 0.399, 0.6452, 0.9419], ["H", "2i", 0.4346, 0.1673, 0.5829], ["Fe", "2i", 0.088, 0.4819, 0.5971], ["C", "2i", 0.0438, 0.536, 0.19], ["C", "2i", 0.0826, 0.8474, 0.5992], ["C", "2i", 0.1467, 0.4808, 0.1028], ["C", "2i", 0.1466, 0.9129, 0.7641], ["C", "2i", 0.1693, 0.7922, 0.6953], ["C", "2i", 0.1915, 0.2659, 0.2614], ["C", "2i", 0.2129, 0.1586, 0.3529], ["C", "2i", 0.2291, 0.8595, 0.8524], ["C", "2i", 0.2782, 0.3104, 0.0967], ["C", "2i", 0.2774, 0.614, 0.7128], ["C", "2i", 0.2772, 0.5385, 0.4094], ["C", "2i", 0.3001, 0.2013, 0.1765], ["C", "2i", 0.3382, 0.122, 0.6189], ["C", "2i", 0.335, 0.6866, 0.873], ["C", "2i", 0.3597, 0.5675, 0.803], ["O", "2i", 0.1538, 0.2446, 0.6155], ["O", "2i", 0.1579, 0.4773, 0.4569], ["O", "2i", 0.2971, 0.4999, 0.6487], ["I", "2i", 0.2106, 0.04, 0.9537], ["I", "2i", 0.4678, 0.6922, 0.1681]], "relaxed_in": "r²SCAN+rVV10", "starting_structure": "a measured one from the Crystallography Open Database"}, "ground_state": {"method": "r²SCAN+rVV10", "program": "dft", "energy_above_hull_meV_per_atom": 259, "magnetic_order": "antiferromagnetic"}, "notes_on_the_results": {"notes": ["By Löwdin's projections, I1's p orbital along the axis of Vzz holds 1.11 electrons, and the two across it 1.94 each on average; I2's p orbital along the axis of Vzz holds 1.12 electrons, and the two across it 1.94 each on average. These counts move charge from anions to cations, so they compare only between sites with like neighbours, and to about 0.03 electron. In our tests such counts followed large changes of a gradient, but not always those of about 10%.", "Where the asymmetry is near 1, Vzz's sign and axis say little."]}, "run_times": {"this_property": ["r²SCAN+rVV10 single point with electric field gradients (80 atoms, 60 k-points, spin-polarised): 4.9 min on 16 vCPUs (Intel Xeon).", "r²SCAN+rVV10 single point (80 atoms, 60 k-points, spin-polarised): 14 min on 16 vCPUs (Intel Xeon).", "Together these used 5.0 vCPU-hours."]}}